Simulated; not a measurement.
{"formula": "V4Mo2Ru3", "space_group": "P-3m1", "property": "optical response and colour of a metal", "method": {"name": "r²SCAN", "program": "dft", "known_error": "In our tests on 21 metals, its reflectance near 633 nm missed the measured one by 4 percentage points in the median, but by 19 to 28 in copper, TiN and AuAl₂, and in an earlier test by 38 in VN."}, "notes": ["The spectrum is that of independent particles, without local fields or spin–orbit coupling. The free electrons' damping isn't calculated, but taken as 0.1 eV. The transitions between bands are smeared by 0.1 eV, and their lifetimes, which would smooth peaks and dips, are left out.", "A reflectance is a flat surface's at normal incidence, and the colour is that of its mirror reflection in daylight. They and ε are means over polarisations. The film is free-standing and has that mean ε, and the sunlight is AM1.5G. The sphere is far smaller than the wavelength, and a value for a range is a mean over photon energy.", "The lowest plasmon is taken as the first energy at which ε₁ rises through zero with an ε₂ under 2, or under 5 if that zero is sharp. The strongest peak of energy loss can lie far higher. Over 8 eV ε₁ often grazes zero, so the plasmon can be many eV wide, and another zero could have counted. Its energy hasn't been tested against measurement."], "structure": {"cell": {"a": 4.273, "c": 7.857}, "sites": [["V", "2c", 0, 0, 0.3389], ["V", "2d", "1/3", "2/3", 0.1124], ["Mo", "2d", "1/3", "2/3", 0.7772], ["Ru", "1a", 0, 0, 0], ["Ru", "2d", "1/3", "2/3", 0.4245]], "relaxed_in": "r²SCAN", "starting_structure": "a calculated one from the Alexandria database"}, "values": {"unscreened_plasma_energy_of_free_electrons_eV": 4.85, "least_unscreened_plasma_energy_over_polarisations_eV": 4.44, "polarisation_of_plasmon_and_onset": "along c", "lowest_plasmon_eV": 10.76, "interband_onset_eV": null, "reflectance_percent": {"450 nm": 63, "550 nm": 62, "633 nm": 65, "650 nm": 65}, "permittivity_at_633_nm": {"ε1": -4.5, "ε2": 37}, "interband_ε2": {"0.5 eV": 87, "0.75 eV": 84, "1 eV": 75, "1.25 eV": 56, "1.5 eV": 44, "2 eV": 36, "3 eV": 28, "5 eV": 12}, "plasmonic_quality_−ε1/ε2_at_633_nm": 0.12, "colour_CIELAB": {"L*": 83, "a*": 1, "b*": 0, "C*": 1}, "sunlight_absorbed_by_an_opaque_piece_percent": 32, "daylight_through_a_10_nm_film_percent": 11, "width_of_hyperbolic_range_eV": 0.0, "absorption_of_a_small_sphere_in_water_um2_per_um3": {"400 to 700 nm": 8.0, "700 to 1350 nm": 2.8}, "mean_interband_ε2_from_800_to_2500_nm": 68}, "ground_state": {"method": "r²SCAN", "program": "dft", "energy_above_hull_meV_per_atom": 83, "magnetic_order": "none"}, "notes_on_the_results": {"notes": ["The free electrons' plasma energy is 4.85 eV (4.4 across c and 5.6 along c). The plasmon is given for light polarised along c, where the crystal conducts best. That polarisation's ε₁ first rises through zero at 2.39 eV, but with an ε₂ of 29 that is too damped to count as a plasmon. The lowest zero that is sharp, or has little loss, is the plasmon at 10.76 eV.", "For light polarised along c, the ε₂ of the transitions between bands is already over 1 at 0.3 eV, the lowest energy that is looked at, so no onset is given. A clear window, in which it stays under 1 just above the plasmon, is looked for only where the plasmon lies under 5 eV.", "At 633 nm, depending on the polarisation, it reflects 66% across c and 63% along c, a contrast of 4 points by the unrounded values.", "The absorption of a small sphere of it in water has no strong, clear peak between 0.5 and 5 eV, but rises to 34 μm² per μm³ by 5 eV. The sphere's plasmon needs ε₁ near −3.5 and a small ε₂.", "From 0.61 eV to 1.00 eV, ε₁ is negative for one polarisation and positive for another, and that is the widest of several such stretches. But to count as hyperbolic it has to be larger in size than ε₂ in both, and no such range is 0.05 eV wide. Within that stretch it comes nearest at 0.78 eV, where ε is 11 + 88i across c and −47 + 87i along c."]}, "run_times": {"this_property": ["r²SCAN single point with independent-particle optics (9 atoms, 576 k-points, 150 bands, k·p interpolation between the k-points): 2.0 min on 4 vCPUs (Intel Xeon)."]}}